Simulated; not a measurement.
{"formula": "TlYZnS3", "space_group": "Cmcm", "property": "Bader charges", "method": {"name": "r²SCAN, with Bader's analysis of the density", "program": "our DFT code", "known_error": "In our tests on over 100 crystals, our DFT code's and VASP's mean charges of an element differed by 0.01 e in the median, and by about 0.3 e at most, in perchlorates, where our DFT code's match a calculation with all the electrons."}, "notes": ["A Bader charge is not an oxidation state: in a salt it's usually smaller, and in an alloy it also counts how the atoms share the space.", "Our own script averages the atoms' charges, and gives any maximum of the density on a bond between two like atoms of a non-metal or metalloid to those atoms.", "The values leave out spin–orbit coupling.", "The remaining notes are on the crystal's structure and ground state.", "The gap in r²SCAN is typically 20 to 30% too narrow, by our tests.", "With spin–orbit coupling a gap in r²SCAN is usually too narrow, so it needn't be nearer the real one than the gap without."], "structure": {"cell": {"a": 3.965, "b": 14.213, "c": 10.562}, "sites": [["Tl", "4c", 0, 0.2535, 0.25], ["Y", "4a", 0, 0, 0], ["Zn", "4c", 0, 0.5385, 0.25], ["S", "4c", 0, 0.9406, 0.25], ["S", "8f", 0, 0.3762, 0.5649]], "relaxed_in": "r²SCAN", "starting_structure": "a calculated one from the Open Quantum Materials Database"}, "values": {"mean_charges_e": {"Tl": 0.69, "Y": 2.03, "Zn": 0.85, "S": -1.19}, "mean_basin_volumes_Å3": {"Tl": 30.9, "Y": 14.2, "Zn": 12.6, "S": 30.4}}, "ground_state": {"method": "r²SCAN", "program": "our DFT code", "energy_above_hull_meV_per_atom": 47, "magnetic_order": "none"}, "run_times": {"this_property": ["Our DFT code, r²SCAN single point with Bader charges (12 atoms, 144 k-points): 30 s on 4 vCPUs (Intel Xeon)."]}}